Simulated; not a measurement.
{"material": "amorphous SiO₂/largely crystalline HfO₂ with an oxide layer of 50% Ce and 50% Po", "family": "dipole layers between amorphous silica and largely crystalline hafnia", "design": {"dopant": "Ce", "codopant": "Po", "share": 50}, "added_cations_1e14_per_cm2": {"Ce": 3.63, "Po": 3.63}, "method": "Learned potentials made this structure. NEP89 quenched the two films, and PET-MAD relaxed them, and then, with every mass set to 25 u, melted the middle of the stack at 5000 K, held it at 3200 K for 4.5 ps, cooled it to 1400 K in 9 ps and then to 100 K, and relaxed it. r²SCAN in our DFT code at 500 eV (PAW, Γ point, dipole correction) then relaxed it for up to 12 steps, towards 0.12 eV/Å. Atoms tagged 0 stayed where the potentials put them, and those tagged 2 moved as one body. The undoped stacks' and crystalline oxides' values were calculated beforehand in our DFT code, with the same PAW files. A threshold shift is the vacuum step of a blank, which is the same stack with a layer of HfO₂, less this stack's.", "check_against_measurements": {"summary": "This method missed its check against measured shifts twice. At first, against the stack with no layer, only three of La, Al, Y, Mg and Sc had the right sign, where four were asked. The blank was brought in after that, and Ti, Ta, Sr and three lanthanides were tried, the last with Y standing in for them in the melt. Differences between layers were then 0.32 V off (root mean square), where 0.25 was allowed and predicting no change gives 0.44. Against the blank, ten of the 11 shifts were too negative, and two of the three measured as positive weren't reproduced. The most negative shift was about twice the largest reported for it, and for the four new elements with negative measured shifts, differences were no better than predicting none. So the check supports a large change's direction, and not its size. Most measured doses are unknown, and two values are inferred from abstracts. The other elements, and the gap, thickness and energy, are unchecked.", "properties": {"threshold shift": {"bar": "missed, with differences between layers 0.32 V off, where 0.25 was allowed and predicting no change gives 0.44, and two of three measured positive shifts not reproduced", "least_change_taken_as_resolved": "0.75 V"}}}, "limits": "There is no silicon channel, gate metal or fixed charge, and the layer was put at the interface by hand. The potentials have no explicit long-range electrostatics. PET-MAD's energies favour large dipoles more than r²SCAN's do, so it probably exaggerates differences between layers. The slab's free faces can set its gap. The melt's height is fixed by an assumed volume for each oxide, which the added thickness mostly repeats.", "zero_of_the_shifts": "The blank only adds HfO₂ to HfO₂, which should shift nothing, yet its vacuum step lies 0.26 ± 0.05 V from that of the stack with no layer, for an unknown cause. So the zero of these shifts is unsure by about that much, and those from the blank were mostly more negative than the measured ones.", "cells": 122, "threshold_shift_V": {"mean": -0.741, "standard_error": 0.06}, "added_thickness_angstrom": {"mean": 3.074, "standard_error": 0.024}, "slab_gap_r2SCAN_plus_HSE06_opening_eV": {"mean": 2.635, "standard_error": 0.041}, "energy_per_cation_from_crystalline_oxide_eV": {"mean": 0.263, "standard_error": 0.034}, "single_cells_shifts_V": [-0.24, -1.29, -0.6, -1.41, -1.03, -0.08, -0.5, -0.63, -0.4, 0.18, -0.48, -0.7, -1.4, -1.57, -0.64, -0.44, -1.23, -0.22, 0.15, -0.41, -1.16, -0.24, -0.1, 0.2, -0.49, -0.27, -0.55, -1.37, 0.02, -0.82, -0.25, -1.36, -1.53, -0.95, -0.03, -0.29, -1.52, -1.38, -0.85, -1.16, -1.02, -0.48, -1.23, -0.58, -0.01, -0.12, 0.1, -0.36, -0.39, -0.45, -0.04, -1.01, 0.85, -0.9, -0.4, -1.02, -1.99, -1.78, -0.54, 0.43, -1.31, -0.54, -0.89, -1.04, -1.39, -1.44, -0.35, -1.93, 0.7, -0.9, -0.98, -0.19, -1.4, -1.38, -1.65, -1.35, -1.14, -0.64, -0.67, -2.04, -1.01, -0.93, -0.6, -0.85, 0.6, -0.2, -3.33, -0.86, -2.1, -1.84, -0.9, -0.39, 0.06, -1.75, -1.08, -0.03, -0.18, -1.04, -0.13, -1.53, -1.49, -1.06, -1.29, -0.68, -0.31, 0.28, -0.81, -0.16, -0.38, -0.74, -0.28, -1.43, -0.29, -0.36, -0.61, -0.95, 0.08, -1.07, -1.74, -0.2, -0.56, 0.37], "report": "Means over 122 cells, each ± its standard error. Learned potentials melted, quenched and relaxed them, and r²SCAN relaxed their middles further.\nLeft out: 5 because the gap was under 0.2 eV; 1 because the run crashed or passed its time limit.\nThreshold shift from the blank: −0.74 ± 0.06 V. Single cells scatter by 0.67 V, with quartiles of −1.21, −0.66 and −0.27 V.\nThat is a dipole of −0.27 ± 0.02 D for each added cation, counted positive where the hafnia's side is positive.\nFrom the stack with no layer, the shift would be −0.47 ± 0.07 V. The check against measurements didn't settle which zero is better.\nFormal ionic charges on the same atoms, with no electronic screening, would give −5.85 ± 0.50 V from the blank.\nIn 4 of the cells, HSE06 at fixed atoms moves the shift by −0.09 ± 0.01 V. That isn't included.\nNo measured shift was compared for Ce.\nNo measured shift was compared for Po.\nCe: effective coordination number 5.0, with Ce–O bonds of 2.23 Å. Of its oxygens, 34% also bind Si and 58% Hf. Its depths have a standard deviation of 2.4 Å.\nPo: effective coordination number 3.9, with Po–O bonds of 2.10 Å. Of its oxygens, 39% also bind Si and 47% Hf. Its depths have a standard deviation of 2.2 Å.\nAgainst the stack with no layer, Si–O–Si bridges change by −3.3 ± 0.2 a cell, and oxygens on just one Si by +6.9 ± 0.4. Against the blank, whose HfO₂ itself opens about two bridges, they change by −1.3 ± 0.2 and +2.8 ± 0.4.\nThickness added to the stack with no layer: +3.07 ± 0.02 Å. The melt was held 3.04 Å taller, by an assumed 41.8 Å³ for each added cation with its oxygen, so this thickness mostly repeats an input.\nGap of the whole slab: 2.64 ± 0.04 eV, against 5.09 in the blank. It is r²SCAN's mean of 1.25 eV, plus the 1.39 eV that HSE06 adds in 4 of the cells.\nIn r²SCAN the highest filled state lies 93% on O, with 51% in the two unmelted outer layers. In r²SCAN the lowest empty state lies 95% on Ce, with 0% in the two unmelted outer layers. A state's shares are as our DFT code divides it among the atoms, and another division would give other shares.\nEnergy to take in a cation from CeO₂ (space group 225, relaxed in r²SCAN in VASP) and PoO₂ (space group 225, relaxed in r²SCAN in VASP): +0.26 ± 0.03 eV. It includes what the fast quench leaves in the glass.\nr²SCAN's root mean square force on the melted atoms was 0.37 eV/Å before it relaxed them. The largest force left in a cell has a median of 0.12 eV/Å, and is at most 1.54.", "run_times": ["melt and quench of 2 cells with the learned potential PET-MAD, 64 runs (168 atoms): 2,161 to 6,933 s each on 4 vCPUs (AMD EPYC, Intel Xeon).", "r²SCAN relaxation in our DFT code, 127 runs (168 atoms): 713 to 6,654 s each on 16 vCPUs (AMD EPYC, Intel Xeon).", "HSE06 single point in our DFT code, 4 runs (168 atoms): 959 to 1,657 s each on 16 vCPUs (AMD EPYC, Intel Xeon).", "r²SCAN relaxation in our DFT code, with no result as it passed its time limit: 21,604 s on 16 vCPUs (Intel Xeon)."]}